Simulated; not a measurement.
{"formula": "Rb2PtCl6", "space_group": "Fm-3m", "property": "point defect", "of": {"defect": "Rb on Pt's site"}, "method": {"name": "r²SCAN+rVV10 supercell at one k-point, searched from several starting structures in PBEsol, corrected for its size, and set against HSE06's band edges", "program": "VASP 6.6.1, with our DFT code for the band edges and the permittivity, and pydefect 0.10.1 for the correction"}, "notes": ["Charges from +3 to −3 were calculated, in a supercell of 54 atoms whose images lie 12.0 Å apart. There, at one mean-value k-point, away from Γ, VASP relaxed 31 defect structures with PBEsol, and then, with r²SCAN+rVV10, the best at each charge that the defect held. A relaxation stops, often at its first step in the second functional, once it is predicted to gain under 4 meV more in the first or 8 meV in the second, and that gain is counted. One that runs out of steps may have up to 50 meV left. The size correction (after Kumagai and Oba) uses a static permittivity of 5.4.", "The remaining notes are on the crystal's structure and ground state.", "In our tests on compounds of Rh, Ir, Pd, Pt or Au with oxygen or a halogen, the gap in r²SCAN+rVV10 was typically 30 to 50% narrower than HSE06's, which may itself be too wide.", "With spin–orbit coupling a gap in r²SCAN+rVV10 is usually too narrow, so it needn't be nearer the real one than the gap without."], "caution": "Some of these results are doubtful; see the notes after them.", "structure": {"cell": {"a": 9.824}, "sites": [["Rb", "8c", 0.25, 0.25, 0.25], ["Pt", "4a", 0, 0, 0], ["Cl", "24e", 0.2374, 0, 0]], "relaxed_in": "r²SCAN+rVV10", "starting_structure": "a measured one from the Crystallography Open Database"}, "values": {"host_band_gap_eV": 3.15, "stable_charges": null, "transition_levels": [{"charges": "+2/+1", "above_valence_band_eV": 0.41, "below_conduction_band_eV": 2.75}, {"charges": "+1/-1", "above_valence_band_eV": null, "below_conduction_band_eV": null}, {"charges": "-1/-2", "above_valence_band_eV": null, "below_conduction_band_eV": null}, {"charges": "-2/-3", "above_valence_band_eV": 2.63, "below_conduction_band_eV": 0.52}], "formation_energy_with_fermi_level_at_valence_band_top_eV": {"+2": 3.11, "+1": 3.52, "-1": null, "-2": 10.2, "-3": 12.83}, "formation_energy_with_fermi_level_in_mid_gap_eV": 5.1, "growth_for_these_energies": {"favours_the_defect": "most", "chemical_potentials_from_elements_at_0_K_eV": {"Rb": -3.36, "Pt": -0.07}, "in_equilibrium_with": ["Cl₂ gas at 1000 K and 1 bar", "solid RbCl from the Materials Project"]}, "opposite_growth": {"chemical_potentials_from_elements_at_0_K_eV": {"Rb": -3.4, "Pt": 0.0}, "in_equilibrium_with": ["Cl₂ gas at 1000 K and 1 bar", "elemental Pt"], "adds_to_formation_energy_eV": 0.11}, "unpaired_electrons": {"+2": 1, "+1": 0, "-1": 0, "-2": 1, "-3": 0}}, "ground_state": {"method": "r²SCAN+rVV10", "program": "our DFT code", "energy_above_hull_meV_per_atom": 0, "magnetic_order": "none"}, "notes_on_the_results": {"notes": ["Aligned by the mean electrostatic potential, HSE06's valence-band top lies 0.74 eV below r²SCAN+rVV10's, and its conduction-band bottom 0.41 eV above r²SCAN+rVV10's, whose gap is 2.01 eV with the supercell's settings. These values leave out spin–orbit coupling, which narrows the ground state's gap by 0.14 eV. Unless it is said below, a deep level stays put while those edges move, so its depth changes by that edge's shift.", "At a charge of −3, it has 6 Cl at 2.98 Å, where Pt had 6 Cl at 2.33 Å. At a charge of −2, with one unpaired electron and 76% of the atoms' spin on six Cl, it has 6 Cl at 2.95 to 3.00 Å, where Pt had 6 Cl at 2.33 Å. At a charge of +1, it has 9 Cl at 3.18 to 3.66 Å and 2 Rb at 3.69 to 3.76 Å, where Pt had 6 Cl at 2.33 Å (of which 1 Cl is now 5.04 Å away), and lies 2.3 Å off the site, and 3 Cl atoms have moved 2.7 to 3.6 Å off their sites, and two Cl have formed a bond of 2.13 Å. At a charge of +2, with one unpaired electron and 86% of the atoms' spin on two Cl, it has 9 Cl at 3.26 to 3.73 Å and 4 Rb at 3.76 to 3.96 Å, where Pt had 6 Cl at 2.33 Å (of which 1 Cl is now 5.29 Å away), and lies 2.6 Å off the site, and 3 Cl atoms have moved 2.8 to 3.6 Å off their sites, and two Cl have formed a bond of 2.13 Å.", "At a charge of −1 it or the atoms near it can rearrange, but the best such structure that was found misses being stable by 0.37 eV where it comes nearest: it has 6 Cl at 2.88 to 3.15 Å, where Pt had 6 Cl at 2.33 Å, and lies 0.9 Å off the site, and 3 Cl atoms have moved 0.9 to 1.1 Å off their sites, and two Cl have formed a bond of 2.00 Å.", "The following capture's numbers are only for information, and aren't settled, since the energy of one of its two charges isn't. At a charge of −2 the defect can capture a hole from the valence-band top, which frees 1.86 eV. The atoms then move, by 16.0 amu^½ Å in mass-weighted distance, and give 0.36 eV to phonons, so the emission peaks at 1.50 eV. Of that relaxation, 0.30 eV is the correction for the cell's size, mostly for the ions' polarisation beyond it. The motion and its forces are only those within the cell. They relax too little within the cell for the phonons' energy to be told from noise, but by a classical estimate the band is 0.32 eV wide at half its height at 300 K. As it came, that energy is 8 meV, for a Huang–Rhys factor of 43.4, which is only for information. The two states' parabolas cross 1.6 eV up, which is the classical barrier to capture without light. Any error in HSE06's gap passes into these energies. This capture is at the level (−1/−2), 1.86 eV above the valence-band top and 1.30 eV below the conduction-band bottom. That isn't among the levels above, since the state at a charge of −1 misses being stable by 0.37 eV where it comes nearest. In that state, it has 6 Cl at 2.88 to 3.15 Å, where Pt had 6 Cl at 2.33 Å, and lies 0.9 Å off the site, and 3 Cl atoms have moved 0.9 to 1.1 Å off their sites, and two Cl have formed a bond of 2.00 Å.", "The closed shell at a charge of −1 came out unstable beside a stable open one, from whose structure it wasn't started. So a lower form or spin of it may have been missed, and its energy and levels aren't settled.", "These numbers aren't settled, and are only for information. The charges that came out stable are +2, +1, −2 and −3. With the Fermi level at the valence-band top, the formation energy came out at 8.35 eV at a charge of −1. Counted from the valence-band top, the runs put the level (+1/−2) at 2.23 eV.", "With the Fermi level at the valence-band top, the formation energy is 4.19 eV at a charge of +3 and 5.75 eV at 0. By these runs those charges are never stable, and in a larger cell the defect may not keep +3.", "Cl₂ is taken as no richer than at 1000 K and 1 bar, and all else is at 0 K. The supercell's shape and volume were held, and the strain around this Rb reaches its images, so the formation energies may be too high or too low.", "The size correction reaches 2.9 eV, so the energy at a charge of −3 is less sure. The level (+2/+1) lies inside r²SCAN's own valence band, and would leave the gap if it moved with that edge to HSE06's. At a charge of +1 and +2 it has moved so far that it is really an interstitial beside a vacancy. This Rb has no valence electron left to give once the defect's charge is −3, so at +1 the further holes are on the host's atoms. Only the nearest neighbours are listed, so longer bonds may be left out. In such a compound of Pt, HSE06's gap may be too wide as well as too narrow, and the levels' depths err with it. The edges' error also passes into the formation energies of charged states, and of those with a shallow or localised carrier."], "on_the_method": {"known_error": "This sort of defect wasn't checked systematically, but donors' levels deeper than 0.1 eV were 0.4 eV from measured ones on average, and anion vacancies' 0.6 eV; formation energies were 0.5 eV off for Schottky and Frenkel pairs, nearly all in halides, and a like calculation of neutral oxygen vacancies was 0.8 eV off."}}, "run_times": {"this_property": ["Our DFT code, r²SCAN single point, 2 runs (9 atoms): 5 s (4×4×4 k-mesh) and 9 s (6×6×6 k-mesh) on 4 vCPUs (AMD EPYC).", "Our DFT code, r²SCAN single point with band energies, 2 runs (9 atoms, 4×4×4 k-mesh): 6 s (bands at 3 k-points) and 9 s (bands at 20 k-points) on 4 vCPUs (AMD EPYC).", "Our DFT code, HSE06 single point (9 atoms, 4×4×4 k-mesh): 18 s on 16 vCPUs (AMD EPYC).", "Our DFT code, r²SCAN single point with band energies (9 atoms, 5×5×5 k-mesh, bands at 4 k-points): 9 s on 4 vCPUs (AMD EPYC).", "Our DFT code, r²SCAN DFPT Γ-point phonons, permittivity and Born charges with their ground state (9 atoms, 4×4×4 k-mesh, further k-points of its own for the field's response): 18 s on 16 vCPUs (AMD EPYC).", "pydefect, finite-size charge corrections, 44 runs: 2 to 3 s each on 4 vCPUs, summing to 1.7 min.", "Its runs, timed or not, include those on the perfect crystal, and any on an element, but not those behind its hull of competing phases."]}}